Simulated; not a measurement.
{"formula": "GdNiAl4Ge2", "space_group": "R-3m", "property": "relaxed structure and formation energy", "method": {"name": "r²SCAN", "program": "dft", "known_error": "On alloys and other crystals with few anions or none in our tests, it missed measured formation enthalpies by 0.05 eV per atom and volumes by 1.5% on average. Its competing phases and elements may have used one too. Put on one zero, their energies agreed within 0.13 meV per atom in nine of ten, but about one magnetic run in fifty ended in another state."}, "notes": ["A learned potential took the relaxation's first steps, and DFT finished it. No distortion of lower symmetry was looked for, except any that an order of spins or orbitals brings, so the crystal may be unstable against one.", "The hull is built from a list of measured and predicted phases of these elements, in the same method. Most of those were relaxed by a learned potential and then loosely by DFT, which in a few left the potential's cell as it was.", "In our tests the cohesive energies of 22 transition metals missed by 0.4 eV per atom on average, and a compound carries its elements' errors in proportion.", "The states at the Fermi level are averaged over about 0.1 eV.", "A label such as Al1 counts that element's sites, in the structure's order.", "Our list of phases has no other structure of this formula, so none was compared.", "r²SCAN can choose the wrong magnetic order in a metal."], "caution": "Some of these results are doubtful; see the notes after them.", "values": {"formation_energy_eV_per_atom": -0.547, "energy_above_hull_meV_per_atom": 0, "cohesive_energy_eV_per_atom": 4.4, "band_gap_eV": 0.0, "states_at_fermi_level_per_eV_per_atom": 0.17, "unenhanced_sommerfeld_coefficient_mJ_per_K2_per_mol_of_atoms": 0.4, "density_g_per_cm3": 5.24, "volume_Å3_per_atom": 18.6, "magnetic_order": "antiferromagnetic", "kind_of_order_is_decided_in_this_method": false, "net_moment_μB_per_formula_unit": 0.0, "dimensions_of_bonding": 3, "is_polar": false, "nearest_neighbours_Å": {"Ni–Al": 2.38, "Al–Ge": 2.56, "Gd–Ge": 2.95}, "neighbours": {"Gd": "6 Ge at 2.95 Å [octahedron]", "Ni": "8 Al (2 at 2.38 and 6 at 2.45 Å) [cube]", "Al1": "3 Ni at 2.45 Å, 1 Ge at 2.69 Å and 6 Al (3 at 2.73 and 3 at 2.90 Å)", "Al2": "1 Ni at 2.38 Å, 3 Ge at 2.56 Å and 3 Al at 2.90 Å", "Ge": "4 Al (3 at 2.56 and 1 at 2.69 Å) and 3 Gd at 2.95 Å"}, "shortest_distances_of_other_pairs_Å": {"Gd–Al": 3.65}, "lowest_mixture_of_other_formulas": [{"formula": "GdAl2Ge2", "space_group": "P-3m1", "share_of_atoms": 0.625, "formation_energy_eV_per_atom": -0.479, "structure_is_from": "the Materials Project"}, {"formula": "Ni2Al3", "space_group": "P-3m1", "share_of_atoms": 0.208, "formation_energy_eV_per_atom": -0.64, "structure_is_from": "the Materials Project"}, {"formula": "NiAl3", "space_group": "Pnma", "share_of_atoms": 0.167, "formation_energy_eV_per_atom": -0.412, "structure_is_from": "the Materials Project"}], "energy_above_that_mixture_meV_per_atom": -46}, "measured": ["Measured: saturation moment per atom 0.8375 μB (single crystal, in a saturating field, 1.8 K, magnetisation at 7 T)."], "structure": {"cell": {"a": 4.078, "c": 30.991}, "sites": [["Gd", "3a", 0, 0, 0], ["Ni", "3b", 0, 0, 0.5], ["Al", "6c", 0, 0, 0.1889], ["Al", "6c", 0, 0, 0.4232], ["Ge", "6c", 0, 0, 0.2758]], "relaxed_in": "r²SCAN", "before_relaxation": {"source": "a calculated one from the Open Quantum Materials Database", "space_group": "R-3m", "cell": {"a": 4.098, "c": 30.935}, "sites": [["Gd", "3a", 0, 0, 0], ["Ni", "3b", 0, 0, 0.5], ["Al", "6c", 0, 0, 0.189], ["Al", "6c", 0, 0, 0.4222], ["Ge", "6c", 0, 0, 0.2763]]}}, "notes_on_the_results": {"notes": ["The formation energy is relative to ferromagnetic hcp Gd, ferromagnetic fcc Ni, fcc Al and diamond Ge.", "The relaxed crystal is itself among the listed phases, one from OQMD.", "The magnetic order is undecided, since the lowest states are too close to rank with confidence."]}, "run_times": {"relaxation_and_ground_state": ["r²SCAN single point, 3 runs (8 atoms, spin-polarised): from 9 s (100 k-points) to 13 s (512 k-points, light settings) on 4 vCPUs (AMD EPYC), summing to 34 s.", "r²SCAN single point, 6 runs (spin-polarised): from 10 s (8 atoms, 722 k-points) to 32 s (32 atoms, 128 k-points, light settings) on 16 vCPUs (AMD EPYC), summing to 1.7 min.", "r²SCAN relaxation (8 atoms, 338 k-points, spin-polarised, 5 steps): 10 s on 16 vCPUs (AMD EPYC).", "r²SCAN single point with band energies (16 atoms, 361 k-points, bands at 111 k-points, spin-polarised): 26 s on 16 vCPUs (AMD EPYC).", "Together these used 39 vCPU-minutes."]}}